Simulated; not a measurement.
{"formula": "GaSn2Sb", "space_group": "I-42d", "property": "electric field gradients and quadrupole couplings", "method": {"name": "r²SCAN+rVV10", "program": "dft", "known_error": "In our tests on 74 crystals, 83 quadrupole couplings of various elements lay typically 10% from the measured ones, and within 25% four times in five, though small ones can be far off."}, "notes": ["The gradients are for atoms at rest. Vzz is the tensor's principal value of largest size. A coupling is the size of eQVzz/h, for the isotope's tabulated quadrupole moment Q (Stone, IAEA, INDC(NDS)-0833, 2021).", "Spin–orbit coupling is left out, which can move the gradients at and beside Sn and Sb. In our tests it moved some heavy elements' by next to nothing, and Bi's in Bi₂Se₃ by over half."], "caution": "Some of these results are doubtful; see the notes after them.", "values": {"sites": {"Ga": {"Vzz_1e21_V_per_m2": -0.63, "asymmetry": 0.0, "isotope": "69Ga", "quadrupole_coupling_size_MHz": 2.62, "highest_NQR_line_MHz": 1.31}, "Sn": {"Vzz_1e21_V_per_m2": -23.3, "asymmetry": 0.56}, "Sb": {"Vzz_1e21_V_per_m2": -0.09, "asymmetry": 0.0, "Vzz_axis": "along c", "isotope": "121Sb", "quadrupole_coupling_size_MHz": 1.23, "highest_NQR_line_MHz": 0.37}}}, "structure": {"cell": {"a": 6.331, "c": 12.716}, "sites": [["Ga", "4a", 0, 0, 0], ["Sn", "8d", 0.2192, 0.25, 0.125], ["Sb", "4b", 0, 0, 0.5]], "relaxed_in": "r²SCAN+rVV10", "starting_structure": "a calculated one from the Alexandria database"}, "ground_state": {"method": "r²SCAN+rVV10", "program": "dft", "energy_above_hull_meV_per_atom": 82, "magnetic_order": "none"}, "notes_on_the_results": {"notes": ["At Sb, a coarser mesh of k-points changes the gradient by 24%.", "By Löwdin's projections, Sb's p orbital along the axis of Vzz holds 1.13 electrons, and the two across it 1.12 each on average. These counts move charge from anions to cations, so they compare only between sites with like neighbours, and to about 0.03 electron. In our tests an imbalance of under 0.2 electron followed the gradient poorly.", "At Ga and Sn, a coarser mesh of k-points may change the gradient by up to a quarter, or by 0.04 × 10²¹ V/m² where it is small.", "The remaining notes are on the crystal's structure and ground state.", "The ground state's bands, in r²SCAN+rVV10, touch or overlap only slightly, and that functional can close a real gap."]}, "run_times": {"this_property": ["r²SCAN+rVV10 single point with electric field gradients, 2 runs (8 atoms): 20 s (800 k-points) and 28 s (1,600 k-points) on 16 vCPUs (AMD EPYC).", "r²SCAN+rVV10 single point (8 atoms, 392 k-points): 37 s on 4 vCPUs (AMD EPYC).", "Together these used 15 vCPU-minutes."]}}